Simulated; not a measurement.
{"formula": "SrMoMnP2", "space_group": "I-4m2", "property": "relaxed structure and formation energy", "method": {"name": "r²SCAN", "program": "dft", "known_error": "On magnetic metals in our tests, it missed measured formation enthalpies by 0.08 eV per atom and volumes by 2% on average. Its competing phases and elements may have used any of our builds. Put on one zero, their energies agreed within 0.13 meV per atom in nine of ten, but about one magnetic run in fifty ended in another state."}, "notes": ["A learned potential took the relaxation's first steps, and DFT finished it. No distortion of lower symmetry was looked for, except any that an order of spins or orbitals brings, so the crystal may be unstable against one.", "The hull is built from a list of measured and predicted phases of these elements, in the same method. Most of those were relaxed by a learned potential and then loosely by DFT, which in a few left the potential's cell as it was.", "In our tests the cohesive energies of 22 transition metals missed by 0.4 eV per atom on average, and a compound carries its elements' errors in proportion.", "The states at the Fermi level are averaged over about 0.1 eV.", "Our list of phases has no other structure of this formula, so none was compared.", "r²SCAN can give a metal moments that are too large, or that the real one lacks, and can choose the wrong order."], "values": {"formation_energy_eV_per_atom": -0.833, "energy_above_hull_meV_per_atom": 78, "cohesive_energy_eV_per_atom": 4.32, "band_gap_eV": 0.0, "states_at_fermi_level_per_eV_per_atom": 0.49, "unenhanced_sommerfeld_coefficient_mJ_per_K2_per_mol_of_atoms": 1.15, "density_g_per_cm3": 5.18, "volume_Å3_per_atom": 19.27, "magnetic_order": "ferromagnetic", "kind_of_order_is_decided_in_this_method": true, "net_moment_μB_per_formula_unit": 3.15, "dimensions_of_bonding": 3, "is_polar": false, "nearest_neighbours_Å": {"Mn–P": 2.4, "Mo–P": 2.4, "Sr–P": 3.28}, "neighbours": {"Sr": "8 P at 3.28 Å [SrP₈ cube]", "Mo": "4 P at 2.40 Å and 4 Mn at 2.79 Å [MoP₄ tetrahedron]", "Mn": "4 P at 2.40 Å and 4 Mo at 2.79 Å [MnP₄ tetrahedron]", "P": "2 Mo at 2.40 Å, 2 Mn at 2.40 Å and 4 Sr at 3.28 Å"}, "shortest_distances_of_other_pairs_Å": {"Sr–Mo": 3.68, "Sr–Mn": 3.68, "Sr–Sr": 3.94, "Mo–Mo": 3.94, "Mn–Mn": 3.94}, "lowest_mixture_of_other_formulas": [{"formula": "Sr2MnP2", "space_group": "Ibam", "share_of_atoms": 0.333, "formation_energy_eV_per_atom": -1.17, "structure_is_from": "our own calculations"}, {"formula": "SrMn2P2", "space_group": "I4/mmm", "share_of_atoms": 0.333, "formation_energy_eV_per_atom": -0.997, "structure_is_by_analogy": true}, {"formula": "MoP", "space_group": "P-6m2", "share_of_atoms": 0.2, "formation_energy_eV_per_atom": -0.709, "structure_is_from": "the Materials Project"}, {"formula": "Mo3P", "space_group": "I-42m", "share_of_atoms": 0.133, "formation_energy_eV_per_atom": -0.357, "structure_is_from": "the Materials Project"}], "energy_above_that_mixture_meV_per_atom": 78}, "structure": {"cell": {"a": 3.939, "c": 12.418}, "sites": [["Sr", "2a", 0, 0, 0], ["Mo", "2c", 0, 0.5, 0.25], ["Mn", "2d", 0, 0.5, 0.75], ["P", "4e", 0, 0, 0.3606]], "relaxed_in": "r²SCAN", "before_relaxation": {"source": "a calculated one from the Alexandria database", "space_group": "I-4m2", "cell": {"a": 3.954, "c": 12.205}, "sites": [["Sr", "2a", 0, 0, 0], ["Mo", "2c", 0, 0.5, 0.25], ["Mn", "2d", 0, 0.5, 0.75], ["P", "4e", 0, 0, 0.3609]]}}, "notes_on_the_results": {"notes": ["Through its 8 P, Sr shares faces with 4 Sr, edges with 4 Sr, 4 Mo and 4 Mn, and corners with 8 Mo and 8 Mn. Through its 4 P, Mo shares edges with 4 Sr and 4 Mn, and corners with 8 Sr and 4 Mo (Mo–P–Mo 110°). Through its 4 P, Mn shares edges with 4 Sr and 4 Mo, and corners with 8 Sr and 4 Mn (Mn–P–Mn 110°).", "The formation energy is relative to fcc Sr (ferromagnetic in r²SCAN, unlike the real metal; the moments lower that metal by about 8 meV per Sr atom), bcc Mo, antiferromagnetic δ-Mn (lower in r²SCAN than its usual form) and black P (measured enthalpies usually start from red P or else from white P, which lies higher)."]}, "run_times": {"relaxation_and_ground_state": ["The learned potential PET-OMat, first guess at the structure, which DFT may not use (5 atoms): 8 s on 4 vCPUs (AMD EPYC).", "r²SCAN single point, 8 runs (spin-polarised): from 7 s (5 atoms, 100 k-points) to 25 s (10 atoms, 200 k-points, light settings) on 4 vCPUs (AMD EPYC), summing to 1.9 min.", "r²SCAN single point, 4 runs (spin-polarised): from 11 s (10 atoms, 486 k-points) to 23 s (20 atoms, 256 k-points) on 16 vCPUs (AMD EPYC), summing to 65 s.", "r²SCAN relaxation (5 atoms, 400 k-points, spin-polarised, 5 steps): 19 s on 4 vCPUs (AMD EPYC).", "r²SCAN relaxation (10 atoms, 486 k-points, spin-polarised, 4 steps): 18 s on 16 vCPUs (AMD EPYC).", "r²SCAN single point with band energies (5 atoms, 1,024 k-points, bands at 210 k-points, spin-polarised): 17 s on 16 vCPUs (AMD EPYC).", "Together these used 36 vCPU-minutes."]}}